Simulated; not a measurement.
{"formula": "Li2TeO3", "space_group": "C2/c", "property": "lattice thermal conductivity", "of": {"temperature_K": 600}, "method": {"name": "the phonons' Boltzmann equation with three-phonon, four-phonon and isotope scattering, and wave-like tunnelling between branches, on forces from r²SCAN+rVV10", "program": "The DFT code, phono3py 4.13 and FourPhonon 1.3, with our own scripts for the force constants", "known_error": "In our test of r²SCAN+rVV10 near 300 K on 14 crystals of layers or chains, and none of molecules, it was typically a factor of 1.4 from the measured value, and mostly too high."}, "notes": ["The crystal is taken as perfectly ordered, and any mixing of its elements on one kind of site, as in a solid solution, would usually lower the conductivity, and greatly if their masses differ widely.", "The conductivity is a mean over directions, for the perfect lattice as it is at 0 K, whether or not that survives to this temperature.", "The force constants were fitted to the forces in 70 randomly displaced supercells, with Born charges found by perturbation theory with r²SCAN.", "The strongest bonds set the cubic forces' share, which says little of a loosely held atom.", "The carriers' medians are weighted by the heat that each mode carries, and that of the free path needn't be the product of the other two. These medians follow whichever modes still carry the heat, so more scattering can raise them.", "Branches are counted from the lowest at each wavevector.", "The phonons' mesh has 270 wavevectors, and a listed mode's share of the heat is that of all its equivalent wavevectors together. The modes nearest Γ also stand for the longer waves that the mesh misses, so their shares, and those of the lowest frequencies, depend on the mesh. The four-phonon rates are sampled at random, so the lifetime and share of a mode that is scattered mostly that way can be far off.", "Tunnelling between branches is in the conductivity, and is left out of the shares of the heat and of the medians.", "Wavevectors q are in the reciprocal axes of the conventional cell.", "The values leave out spin–orbit coupling.", "The remaining notes are on the crystal's structure and ground state.", "The gap in r²SCAN+rVV10 is typically 20 to 30% too narrow, by our tests."], "caution": "Some of these results are doubtful; see the notes after them.", "structure": {"cell": {"a": 4.993, "b": 9.501, "c": 13.363, "beta": 95.75}, "sites": [["Li", "8f", 0.2081, 0.2536, 0.3196], ["Li", "8f", 0.2087, 0.0616, 0.8168], ["Te", "8f", 0.2428, 0.4032, 0.9137], ["O", "8f", 0.1321, 0.4054, 0.6076], ["O", "8f", 0.1789, 0.053, 0.6687], ["O", "8f", 0.1824, 0.2449, 0.1712]], "relaxed_in": "r²SCAN+rVV10", "starting_structure": "a calculated one from the Materials Project"}, "values": {"conductivity_W_per_m_K": 2.9, "conductivity_by_axis_W_per_m_K": {"a": null, "b": 3.9, "c": null}, "principal_conductivities_W_per_m_K": [null, null, 3.9], "isotopically_pure_conductivity_W_per_m_K": 3.0, "conductivity_in_100_nm_grains_W_per_m_K": 2.5, "frequency_below_which_heat_is_carried_in_100_nm_grains_cm-1": {"50%": 66, "90%": 297}, "percent_of_heat_by_the_lowest_three_branches_in_100_nm_grains": 43, "lattice_thermal_diffusivity_mm2_per_s": 1.0, "isochoric_heat_capacity_MJ_per_m3_K": 2.89, "heat_carriers": {"median_free_path_nm": 11, "median_speed_km_per_s": 2.3, "median_lifetime_ps": 4.9, "percent_of_heat_capacity_that_carries_half_the_heat": 1.7}, "frequency_below_which_heat_is_carried_cm-1": {"50%": 60, "90%": 275}, "percent_of_heat_by_frequency_cm-1": {"0 to 50": 39, "50 to 100": 36, "100 to 150": 4, "150 to 200": 4, "200 to 250": 5, "250 to 300": 4, "300 to 350": 5, "over 350": 3}, "percent_of_heat_by_branch": {"1": 14, "2": 19, "3": 16, "4": 8, "5": 11, "6": 5, "7 to 72": 27}, "modes_that_carry_the_most_heat": [{"branch": 3, "at": "q = (0, 1/5, 0)", "equivalent_wavevectors": 2, "frequency_cm-1": 37, "speed_km_per_s": 5.0, "lifetime_ps": 19, "percent_of_heat": 3.2}, {"branch": 2, "at": "q = (1/9, 0, 0)", "equivalent_wavevectors": 2, "frequency_cm-1": 21, "speed_km_per_s": 2.8, "lifetime_ps": 46, "percent_of_heat": 2.6}, {"branch": 2, "at": "q = (0, 1/5, 0)", "equivalent_wavevectors": 2, "frequency_cm-1": 21, "speed_km_per_s": 3.0, "lifetime_ps": 43, "percent_of_heat": 2.6}, {"branch": 5, "at": "q = (0, 1/5, 1/3)", "equivalent_wavevectors": 4, "frequency_cm-1": 44, "speed_km_per_s": 4.2, "lifetime_ps": 8.9, "percent_of_heat": 2.2}, {"branch": 2, "at": "q = (0, 1/5, 1/3)", "equivalent_wavevectors": 4, "frequency_cm-1": 29, "speed_km_per_s": 2.7, "lifetime_ps": 18, "percent_of_heat": 1.8}, {"branch": 5, "at": "q = (1/9, 1/5, −1/3)", "equivalent_wavevectors": 4, "frequency_cm-1": 53, "speed_km_per_s": 3.9, "lifetime_ps": 7.3, "percent_of_heat": 1.4}, {"branch": 2, "at": "q = (0, 0, 1/3)", "equivalent_wavevectors": 2, "frequency_cm-1": 21, "speed_km_per_s": 2.4, "lifetime_ps": 22, "percent_of_heat": 1.1}, {"branch": 3, "at": "q = (0, 0, 1/3)", "equivalent_wavevectors": 2, "frequency_cm-1": 23, "speed_km_per_s": 2.6, "lifetime_ps": 18, "percent_of_heat": 1.1}], "heat_capacity_weighted_anharmonic_linewidth_percent_of_frequency": 4.9, "cubic_forces_at_classical_thermal_displacements_percent_of_harmonic": 27, "four_phonon_percent_of_heat_carrying_phonons_scattering": 16, "tunnelling_percent_of_conductivity": 16}, "ground_state": {"method": "r²SCAN+rVV10", "program": "dft", "energy_above_hull_meV_per_atom": 0, "magnetic_order": "none"}, "notes_on_the_results": {"notes": ["The direction of the lowest principal value lies 1° from the normal to a and b.", "The lowest value by direction isn't settled, since much of it is tunnelling between modes, which this method overestimates across weakly bound layers or chains. So only the highest counts as a value.", "The conductivity would be 18% higher without four-phonon scattering, and 4% lower in the relaxation-time approximation.", "Our own correction for the longest sound waves, which phono3py's mesh samples poorly, gives 9% of the conductivity.", "The grains' walls are taken to scatter every phonon. The conductivity in grains includes 0.48 W/(m K) of tunnelling, which was calculated again with the walls' scattering added to the modes' widths.", "Tunnelling isn't calculated again for the mean values without four-phonon scattering and with one isotope of each element, but is held at 0.47 W/(m K).", "By the fitted force constants, the lowest optical mode at Γ is 45 cm⁻¹, with 65% of its kinetic energy on Te and 27% on O; and the lowest mode of the waves that double the cell, at q = (0, 0, 1/2), is 29 cm⁻¹, moving the atoms mostly along a, with 66% of its kinetic energy on Te and 26% on O. Under 40 cm⁻¹ the fit can be off by tens of cm⁻¹, and can hide a weak instability. A mode can be low because its atoms are heavy, so these shares needn't show which atom is held most loosely.", "At 600 K its phonons are strongly damped. Heat then also shifts their frequencies, which is left out, and can change the value by a third or more.", "A separate calculation of its harmonic spectrum, by frozen waves, found no imaginary mode at its own wavevectors."]}, "run_times": {"this_property": ["Drawing of randomly displaced supercells: 3 s on 4 vCPUs (AMD EPYC).", "r²SCAN+rVV10 single point, 74 runs: from 5 s (72 atoms, 4 k-points) to 29 s (120 atoms, 2×2×2 k-mesh) on 16 vCPUs (AMD EPYC), summing to 13 min.", "r²SCAN DFPT permittivity and Born charges with their ground state (24 atoms, 30 k-points, further k-points of its own for the field's response): 15 s on 16 vCPUs (AMD EPYC).", "phono3py and FourPhonon, phonon Boltzmann transport with three-phonon scattering and randomly sampled four-phonon processes, after a fit of force constants to given forces (24 atoms, 270 three-phonon q-points): 7.1 min on 16 vCPUs (Intel Xeon).", "Together these used 5.5 vCPU-hours."]}}